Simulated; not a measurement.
{"formula": "Tl2MoCl2F4", "space_group": "C2/m", "property": "effective masses", "method": {"name": "r²SCAN+U without spin–orbit coupling or phonons, as the bare bands' conductivity masses, averaged over each edge's carriers at 300 K", "program": "The DFT code and BoltzTraP2 26.3.1"}, "notes": ["A carrier's mass is the harmonic mean over directions.", "The distance to the next band is the least at one k-point, among the states within 0.1 eV of the edge.", "Spin–orbit coupling on its heavy atoms can change the masses markedly.", "The moments are held in their order, which a real crystal may have lost at 300 K. Another order, even of nearly the same energy, can halve or double a heavy mass.", "Values are capped at 50 mₑ. A heavier mass is only rough, and the interpolation's noise can make it far too light.", "These masses can depend strongly on the U, and with the same U two codes differed by a quarter in one of our tests. Real carriers in such a crystal may hop as small polarons, which are left out.", "The remaining notes are on the crystal's structure and ground state.", "The gap in r²SCAN+U may be too narrow, but a U on Mo or W can also open a gap in a crystal that is really a metal.", "r²SCAN+U can choose the wrong magnetic order, or give one to a crystal that really has none."], "caution": "Some of these results are doubtful; see the notes after them.", "values": {"electron_mass_mₑ": 20, "electron_masses_by_direction_mₑ": {"along b": 7.0, "at 5° from c": "over 50", "at 5° from the normal to the bc plane": "over 50"}, "electron_density_of_states_mass_mₑ": 13, "effective_density_of_conduction_states_at_300_K_per_cm3": 1.2e+21, "distance_to_the_next_conduction_band_of_its_spin_eV": 1.0, "hole_mass_mₑ": 3.0, "hole_masses_by_direction_mₑ": {"along b": 1.1, "at 4° from c": 14, "at 4° from the normal to the bc plane": "over 50"}, "hole_density_of_states_mass_mₑ": 5.6, "effective_density_of_valence_states_at_300_K_per_cm3": 3.3e+20, "distance_to_the_next_valence_band_of_its_spin_eV": 0.11}, "structure": {"cell": {"a": 11.736, "b": 6.208, "c": 5.209, "beta": 94.07}, "sites": [["Tl", "4i", 0.3552, 0, 0.3362], ["Mo", "2a", 0, 0, 0], ["Cl", "4i", 0.1869, 0, 0.8158], ["F", "8j", 0.0536, 0.2249, 0.2369]], "relaxed_in": "r²SCAN+U (U = 2.7 eV on Mo)", "starting_structure": "a calculated one, made by putting other elements into a structure from the Materials Project or the Crystallography Open Database and relaxing it with the learned potential PET-OMat"}, "ground_state": {"method": "r²SCAN+U", "program": "dft", "energy_above_hull_meV_per_atom": 0, "magnetic_order": "antiferromagnetic", "kind_of_order_is_decided_in_this_method": false}, "notes_on_the_results": {"notes": ["Electrons: 7.05 mₑ along b, 130 at 5° from c and 1200 at 5° from the normal to the bc plane, with a harmonic mean of 19.9. Their density-of-states mass, with all bands and valleys, is 13.4 mₑ. At the edge's own wavevector, the next band of its spin lies 1.04 eV higher. Among the states within 0.1 eV of the edge, that vertical distance falls to about 1.00 eV.", "Holes: 1.08 mₑ along b, 14.3 at 4° from c and 150 at 4° from the normal to the bc plane, with a harmonic mean of 3.00. Their density-of-states mass, with all bands and valleys, is 5.57 mₑ. At the edge's own wavevector, the next band of its spin lies 0.40 eV lower. Among the states within 0.1 eV of the edge, that vertical distance falls to about 0.11 eV.", "The magnetic cell is twice as large as the crystal's primitive cell. That folds the bands, so the next band can be the same one, brought from another wavevector.", "The remaining notes are on the crystal's structure and ground state.", "The magnetic order is undecided, since the lowest states are too close to rank with confidence.", "The gap depends on the order: in r²SCAN+U and on the same k-points, another state, with a net moment of 2.0 μB per formula unit, has a gap that is 0.09 eV narrower."], "on_the_method": {"known_error": "We have no test on magnets or on bands as narrow as its electrons' and holes', whose masses depend strongly on the functional and the U, and whose real carriers often hop as small polarons."}}, "run_times": {"this_property": ["r²SCAN+U single point with band energies, 5 runs (18 atoms, 96 k-points, spin-polarised): from 19 s (bands at 48 k-points) to 2.1 min (bands at 320 k-points) on 16 vCPUs, summing to 5.2 min.", "BoltzTraP2, band interpolation and Boltzmann transport (18 atoms, 6 bands, 560 irreducible k-points): 4 s on 4 vCPUs (AMD EPYC).", "Together these used 84 vCPU-minutes."]}}